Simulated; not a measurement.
{"formula": "CaMg2NpO6", "space_group": "R3", "property": "Mössbauer parameters", "of": {"nucleus": "237Np"}, "method": {"name": "r²SCAN", "program": "dft", "known_error": "In our tests its isomer shifts missed 6 measured ones by 6 mm/s on average, of a range of 92."}, "notes": ["The parameters are for atoms at rest. They are calculated with harder PAW data than usual. Velocities are for the γ ray of 59.54 keV. They are calculated without the U, on the structure and in the magnetic order that r²SCAN+U gave. The coupling is eQVzz, for the ground level's tabulated quadrupole moment Q of +3886 mb (Stone, IAEA, INDC(NDS)-0833, 2021).", "The isomer shift is against NpAl₂, from the density at the nucleus by a straight line that is fitted to the measured shifts of 6 sites. So few sites, of which only one is in a metal, make the known error itself unsure. The one of Np(VI) was missed by 16 mm/s when it was left out of the fit. We haven't compared this nucleus's calculated couplings with measured ones.", "Spin–orbit coupling is left out, which can move the gradients at and beside Np. In our tests it moved some heavy elements' by next to nothing, and Bi's in Bi₂Se₃ by over half.", "The gradients are those of the magnetic state, whose order, uneven filling of the orbitals or slight distortion can give a site a gradient or an asymmetry that the structure's symmetry forbids.", "The remaining notes are on the crystal's structure and ground state.", "The ground state's moments on neptunium are the spins alone, without the orbital moments that spin–orbit coupling brings. The real moments on neptunium, and their order, may be quite different, or they may vanish.", "With spin–orbit coupling a gap in r²SCAN+U is usually too narrow, so it needn't be nearer the real one than the gap without.", "r²SCAN+U can choose the wrong magnetic order, or give one to a crystal that really has none."], "caution": "The crystal's structure or ground state is in some doubt; see the notes after the results.", "values": {"sites": {"Np": {"isomer_shift_mm_per_s": -63, "quadrupole_coupling_mm_per_s": null}}}, "structure": {"cell": {"a": 5.429, "c": 14.565}, "sites": [["Ca", "3a", 0, 0, 0], ["Mg", "3a", 0, 0, 0.2095], ["Mg", "3a", 0, 0, 0.7221], ["Np", "3a", 0, 0, 0.515], ["O", "9b", -0.0024, 0.3171, 0.1157], ["O", "9b", 0.0679, 0.7055, 0.2741]], "relaxed_in": "r²SCAN+U (U = 1 eV on Np)", "starting_structure": "a calculated one from the Alexandria database"}, "ground_state": {"method": "r²SCAN+U", "program": "dft", "energy_above_hull_meV_per_atom": 63, "magnetic_order": "ferromagnetic"}, "notes_on_the_results": {"notes": ["At Np the calculation gives a quadrupole coupling eQVzz of +30.18 mm/s, from Vzz = +15.4 along c and η = 0, with Vzz in 10²¹ V/m².", "No quadrupole coupling is given as a value, since the f shell may be partly filled, and this calculation can't be relied on for which of its orbitals are filled.", "No hyperfine field is given, since at Np it usually comes mostly from the 5f electrons' orbital moment, which needs spin–orbit coupling.", "The remaining notes are on the crystal's structure and ground state.", "The electrons with a U may settle in several states, and this is the lowest that a search found in this cell."]}, "run_times": {"this_property": ["r²SCAN single point (10 atoms, 98 k-points, spin-polarised): 23 s on 4 vCPUs (Intel Xeon).", "r²SCAN single point (10 atoms, 7×7×7 k-mesh, spin-polarised): 52 s on 16 vCPUs (Intel Xeon).", "r²SCAN single point with electric field gradients (10 atoms, 7×7×7 k-mesh, spin-polarised, 800 eV cutoff): 2.1 min on 16 vCPUs (Intel Xeon).", "Together these used 50 vCPU-minutes."]}}